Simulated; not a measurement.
{"formula": "Na3YbBr6", "space_group": "C2", "property": "effective masses", "method": {"name": "r²SCAN+rVV10 without spin–orbit coupling or phonons, as the bare bands' conductivity masses, averaged over each edge's carriers at 300 K", "program": "The DFT code and BoltzTraP2 26.3.1"}, "notes": ["A carrier's mass is the harmonic mean over directions.", "The distance to the next band is the least at one k-point, among the states within 0.1 eV of the edge.", "The moments are held in their order, which a real crystal may have lost at 300 K. Another order, even of nearly the same energy, can halve or double a heavy mass.", "Values are capped at 50 mₑ. A heavier mass is only rough, and the interpolation's noise can make it far too light.", "The remaining notes are on the crystal's structure and ground state.", "r²SCAN binds trivalent Yb too weakly, by about 0.6 eV for each Yb atom beyond its usual error, and divalent YbCl₂ by 0.4, in our tests against measurement. It also puts Yb's filled 4f levels too high, which narrows the gap of a compound of divalent Yb or closes it.", "The ground state's two gaps alone don't show whether spin–orbit coupling has inverted the bands.", "Beside the open 4f shell of trivalent Ce, Eu or Yb, the gap in r²SCAN+rVV10 usually opens at the 4f levels, and was 4 to 8 times too narrow in our tests on five oxides.", "With spin–orbit coupling a gap in r²SCAN+rVV10 is usually too narrow, unless the bands are inverted, so it needn't be nearer the real one than the gap without.", "r²SCAN+rVV10 can choose the wrong magnetic order, or give one to a crystal that really has none."], "caution": "Some of these results are doubtful; see the notes after them.", "structure": {"cell": {"a": 7.249, "b": 12.427, "c": 7.015, "beta": 110.57}, "sites": [["Na", "2a", 0, 0, 0], ["Na", "2a", 0, 0.3315, 0], ["Na", "2b", 0, 0.493, 0.5], ["Yb", "2a", 0, 0.6687, 0], ["Br", "4c", 0.237, 0.509, 0.2407], ["Br", "4c", 0.2335, 0.6653, 0.7619], ["Br", "4c", 0.2417, 0.8265, 0.2406]], "relaxed_in": "r²SCAN+rVV10", "starting_structure": "a guess, made by putting other elements into another crystal's structure, and relaxing or resizing it with learned potentials"}, "values": {"electron_mass_mₑ": "over 50", "electron_masses_by_direction_mₑ": {"at 4° from the normal to the ab plane": 39, "at 4° from a": "over 50", "along b": "over 50"}, "electron_density_of_states_mass_mₑ": 16, "effective_density_of_conduction_states_at_300_K_per_cm3": 1.7e+21, "distance_to_the_next_conduction_band_of_its_spin_eV": 4.85, "hole_mass_mₑ": 3.9, "hole_masses_by_direction_mₑ": {"at 7° from a": 2.6, "along b": 3.1, "at 7° from the normal to the ab plane": 15}, "hole_density_of_states_mass_mₑ": 4.9, "effective_density_of_valence_states_at_300_K_per_cm3": 2.7e+20, "distance_to_the_next_valence_band_of_its_spin_eV": 0.0}, "ground_state": {"method": "r²SCAN+rVV10", "program": "dft", "energy_above_hull_meV_per_atom": 7, "magnetic_order": "antiferromagnetic"}, "notes_on_the_results": {"notes": ["Spin–orbit coupling, which is left out, takes much of r²SCAN+rVV10's gap, so the real masses may be far from these, and even several times lighter.", "Electrons: 38.8 mₑ at 4° from the normal to the ab plane, 170 at 4° from a and 190 along b, with a harmonic mean of 81. Their density-of-states mass, with all bands and valleys, is 16.4 mₑ. At the edge's own wavevector, the next band of its spin lies 5.15 eV higher. Among the states within 0.1 eV of the edge, that vertical distance falls to about 4.85 eV.", "The gap of these bands, 0.42 eV, is well under HSE06's, 2.65, so their edges may be other states than the real ones, or have other shapes.", "The magnetic cell is twice as large as the crystal's primitive cell. That folds the bands, so the next band can be the same one, brought from another wavevector."], "on_the_method": {"known_error": "We have no test on magnets or on bands as narrow as its electrons' and holes', whose masses depend strongly on the functional, and whose real carriers often hop as small polarons."}}, "run_times": {"this_property": ["r²SCAN+rVV10 single point with band energies, 5 runs (20 atoms, 80 k-points, spin-polarised): from 59 s (bands at 34 k-points) to 5.2 min (bands at 320 k-points) on 16 vCPUs, summing to 15 min.", "BoltzTraP2, band interpolation and Boltzmann transport (20 atoms, 24 bands, 376 irreducible k-points): 7 s on 4 vCPUs (Intel Xeon).", "Together these used 4.0 vCPU-hours."]}}